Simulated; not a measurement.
{"material": "amorphous In₆₈Sn₃₂ oxide", "family": "amorphous oxide semiconductors", "design": {"base": "In", "second": "Sn", "second_percent": 32, "third": null, "third_percent": 0, "fourth": null, "fourth_percent": 0}, "nominal_atomic_percent": {"In": 25.56, "O": 62.41, "Sn": 12.03}, "method": "One cell of this glass, which learned potentials quenched from the melt and DFT then relaxed. One cell's values scatter about the glass's. Springs kept the hot anions from pairing. So fast a quench leaves more disorder than a real glass has, and the composition may really crystallise or unmix. VASP then calculated the cells in r²SCAN+rVV10 at one k-point, without spin. A cell counts as relaxed if no force is over 0.15 eV/Å. A learned potential proposes how the ions follow a strain or a field, and directions in which it slides are pinned. That can leave one cell's modulus a fifth too high. The moduli are Voigt's averages, an upper bound. Neighbours are counted within 1.32 times the cation's usual distance to its three nearest anions, and their means are over the cations. The mean bond length averages each kind of bond's median. The formation energy is from the elements' crystals and molecules, whose runs had their own cutoff and k-meshes, with no correction. The electrons' responses are plain r²SCAN's. The spectrum is of independent electrons on a finer mesh, with the empty bands raised by HSE06's shift. Tauc's line is fitted where α is 30,000 to 200,000 per cm, and no gap is given where it ends well below the cells' lowest transitions. The index is at 633 nm, from ε∞ in a finite field, with that spectrum's dispersion.", "check_against_measurements": {"summary": "Against measurements on dense films and bulk glasses of oxides and oxynitrides, this method's mean error, and its root-mean-square error in a change, were: density 1% low and 5% (45 cases); Young's modulus 18% low and 21% (29 cases); index 1% high and 3% (34 cases); dielectric constant κ 3% low and 37% (76 cases); Tauc gap 13% low and 23% (31 cases, and 1 with no value). Over amorphous materials of all sorts, they were 1% high and 2% for 50 bond lengths, and 1% high and 13% for 53 coordination numbers. No formation energy or thermal conductivity was compared.", "properties": {"density": {"bar": "met", "least_change_taken_as_resolved": "12%"}, "Young's modulus": {"bar": "missed, with an error in a change of 21% (23% among films), against a bar of 11% and 64% for predicting no change", "least_change_taken_as_resolved": "26%"}, "refractive index": {"bar": "missed, with an error in a change of 4.1% among films, against a bar of 3.5% and 19% for predicting no change", "least_change_taken_as_resolved": "7%"}, "dielectric constant κ": {"bar": "missed, with an error in a change of 37% (45% among films), against a bar of 15% and 90% for predicting no change", "least_change_taken_as_resolved": "57%"}, "mean bond length": {"bar": "missed, with an error in a change of 2.7% among films, against a bar of 2% and 22% for predicting no change", "least_change_taken_as_resolved": "4%"}, "mean coordination number": {"bar": "missed, with an error in a change of 13% (15% among films), against a bar of 10% and 69% for predicting no change", "least_change_taken_as_resolved": "17%"}}}, "atoms_in_the_cell": {"In": 26, "O": 63, "Sn": 12}, "density_g_per_cm3": 6.592, "youngs_modulus_gpa": 100.313, "mean_coordination": 5.658, "mean_bond_length_angstrom": 2.13, "formation_energy_ev_per_atom": -1.752, "static_dielectric_constant": 13.95, "bulk_modulus_gpa": 99.583, "shear_modulus_gpa": 37.652, "hse06_gap_between_levels_at_gamma_ev": 2.097, "failures": [], "structure_from_the_learned_potential": {"cubic_cell_side_angstrom": 11.097, "positions_angstrom": {"In": [[1.705, 10.135, 8.178], [7.962, 5.935, 4.494], [6.234, 3.165, 4.36], [8.03, 0.241, 9.129], [2.405, 2.328, 9.396], [10.732, 7.281, 3.777], [3.956, 7.709, 9.63], [7.692, 10.853, 5.023], [1.128, 1.282, 5.568], [5.104, 5.609, 6.986], [9.986, 3.469, 3.349], [10.073, 6.959, 7.376], [1.17, 7.953, 0.739], [10.481, 1.932, 0.596], [9.647, 5.901, 0.838], [9.197, 3.057, 6.564], [4.316, 0.504, 5.484], [10.237, 10.318, 6.774], [2.222, 7.612, 6.444], [2.742, 2.286, 2.942], [0.88, 4.637, 6.397], [4.941, 10.753, 9.097], [4.871, 4.584, 10.153], [7.099, 7.698, 9.972], [5.25, 8.63, 3.717], [2.486, 10.834, 0.202]], "O": [[5.887, 3.721, 6.438], [3.055, 4.483, 2.771], [2.149, 9.421, 1.792], [0.38, 8.697, 7.05], [11.069, 3.076, 5.308], [6.437, 4.988, 3.425], [8.335, 9.689, 6.534], [1.364, 6.51, 2.301], [8.349, 7.495, 8.294], [9.765, 10.306, 8.892], [7.045, 7.479, 3.091], [7.73, 6.752, 0.697], [4.179, 9.546, 10.595], [7.947, 1.67, 7.391], [0.54, 0.658, 7.45], [2.388, 6.763, 10.703], [4.305, 3.016, 8.854], [6.678, 9.617, 8.727], [9.049, 3.817, 0.927], [6.566, 6.685, 5.894], [9.712, 5.501, 3.038], [10.528, 7.499, 10.581], [1.409, 3.721, 8.236], [1.112, 6.228, 4.954], [6.849, 3.845, 9.382], [0.308, 5.002, 10.958], [5.349, 6.643, 10.925], [3.687, 5.689, 8.679], [9.398, 7.168, 5.377], [9.973, 4.844, 7.139], [10.511, 10.712, 1.077], [3.442, 5.834, 5.772], [9.904, 0.488, 5.117], [1.203, 1.491, 10.86], [3.197, 8.699, 7.901], [1.031, 6.342, 7.788], [6.998, 1.451, 1.39], [4.813, 2.419, 3.077], [8.151, 9.351, 11.048], [5.935, 4.172, 0.811], [9.688, 1.63, 2.549], [8.917, 1.734, 10.329], [2.8, 4.086, 10.807], [2.405, 10.545, 5.747], [4.128, 10.599, 3.597], [2.944, 2.156, 5.089], [3.634, 1.049, 1.31], [3.039, 8.163, 4.488], [1.116, 9.556, 10.22], [0.27, 9.31, 3.999], [4.453, 6.941, 2.661], [5.91, 9.449, 5.53], [6.276, 1.028, 4.458], [1.237, 0.628, 3.425], [9.894, 7.954, 1.944], [6.146, 9.809, 2.14], [5.238, 0.739, 7.268], [5.686, 7.271, 8.306], [8.32, 3.662, 4.756], [2.98, 0.374, 9.147], [8.609, 10.028, 3.334], [0.793, 3.175, 2.163], [6.28, 1.204, 9.719]], "Sn": [[6.04, 5.992, 1.735], [10.38, 10.947, 3.134], [5.424, 0.662, 2.241], [7.424, 2.864, 0.072], [1.704, 4.723, 1.29], [1.727, 5.359, 9.403], [7.984, 8.799, 1.897], [10.171, 9.481, 10.619], [6.058, 2.451, 8.035], [2.935, 6.196, 3.812], [6.894, 8.36, 7.017], [2.203, 9.898, 3.759]]}}, "structure_relaxed_by_dft": {"cubic_cell_side_angstrom": 11.092, "positions_angstrom": {"In": [[1.703, 10.132, 8.181], [7.952, 5.934, 4.499], [6.23, 3.161, 4.36], [8.027, 0.244, 9.11], [2.408, 2.33, 9.405], [10.724, 7.276, 3.778], [3.954, 7.718, 9.638], [7.704, 10.882, 5.034], [1.162, 1.292, 5.584], [5.094, 5.607, 6.985], [9.988, 3.474, 3.362], [10.067, 6.944, 7.391], [1.141, 7.951, 0.749], [10.47, 1.937, 0.59], [9.637, 5.89, 0.827], [9.211, 3.039, 6.562], [4.346, 0.427, 5.5], [10.234, 10.304, 6.754], [2.218, 7.615, 6.445], [2.756, 2.284, 2.948], [0.884, 4.632, 6.406], [4.939, 10.759, 9.118], [4.872, 4.593, 10.138], [7.104, 7.691, 9.962], [5.255, 8.623, 3.716], [2.475, 10.829, 0.212]], "O": [[5.893, 3.728, 6.43], [3.059, 4.481, 2.779], [2.125, 9.423, 1.797], [0.38, 8.687, 7.051], [11.084, 3.072, 5.304], [6.463, 4.969, 3.397], [8.338, 9.646, 6.493], [1.369, 6.502, 2.303], [8.326, 7.469, 8.28], [9.757, 10.288, 8.868], [7.055, 7.48, 3.088], [7.724, 6.741, 0.691], [4.18, 9.545, 10.617], [7.936, 1.649, 7.365], [0.534, 0.663, 7.451], [2.373, 6.788, 10.697], [4.298, 3.028, 8.833], [6.674, 9.624, 8.719], [9.034, 3.817, 0.906], [6.524, 6.708, 5.861], [9.706, 5.503, 3.025], [10.499, 7.486, 10.548], [1.422, 3.722, 8.241], [1.102, 6.215, 4.952], [6.848, 3.851, 9.362], [0.31, 5.002, 10.952], [5.337, 6.643, 10.931], [3.675, 5.7, 8.672], [9.402, 7.134, 5.387], [9.978, 4.82, 7.176], [10.491, 10.714, 1.069], [3.441, 5.829, 5.762], [9.879, 0.509, 5.122], [1.208, 1.502, 10.877], [3.203, 8.702, 7.902], [1.033, 6.344, 7.79], [7.009, 1.44, 1.385], [4.829, 2.442, 3.042], [8.142, 9.349, 11.042], [5.937, 4.165, 0.794], [9.68, 1.641, 2.548], [8.921, 1.728, 10.305], [2.811, 4.097, 10.812], [2.405, 10.523, 5.753], [4.124, 10.583, 3.584], [2.992, 2.125, 5.09], [3.636, 1.044, 1.305], [3.023, 8.158, 4.481], [1.108, 9.552, 10.215], [0.26, 9.312, 4.005], [4.462, 6.923, 2.672], [5.866, 9.475, 5.541], [6.269, 1.027, 4.446], [1.237, 0.636, 3.44], [9.907, 7.963, 1.933], [6.157, 9.81, 2.143], [5.232, 0.741, 7.285], [5.678, 7.267, 8.308], [8.322, 3.655, 4.771], [2.975, 0.375, 9.152], [8.611, 10.027, 3.341], [0.794, 3.182, 2.178], [6.276, 1.22, 9.724]], "Sn": [[6.04, 5.983, 1.725], [10.375, 10.958, 3.131], [5.427, 0.665, 2.241], [7.416, 2.854, 0.056], [1.704, 4.717, 1.293], [1.728, 5.368, 9.405], [7.989, 8.806, 1.898], [10.159, 9.476, 10.602], [6.052, 2.456, 8.024], [2.927, 6.195, 3.81], [6.873, 8.366, 7.012], [2.197, 9.895, 3.759]]}}, "run_times": ["melt and quench on the learned potential PET-MAD-S 1.6 (with VASP's single points, to correct its pressure), 6 runs (96 to 101 atoms): 2,353 to 6,083 s each on 16 vCPUs (AMD EPYC, Intel Xeon).", "r²SCAN+rVV10 relaxation in VASP, 6 runs (96 to 101 atoms): 545 to 4,155 s each on 16 vCPUs (AMD EPYC).", "r²SCAN response to a field in VASP, 4 runs (96 to 101 atoms): 1,360 to 4,954 s each on 16 vCPUs (AMD EPYC, Intel Xeon).", "r²SCAN+rVV10 force constants in VASP, 4 runs (96 to 101 atoms): 788 to 1,242 s each on 16 vCPUs (AMD EPYC, Intel Xeon).", "r²SCAN+rVV10 elastic constants in VASP, 6 runs (96 to 101 atoms): 815 to 2,564 s each on 16 vCPUs (AMD EPYC, Intel Xeon).", "HSE06 levels in VASP, 4 runs (96 to 101 atoms): 264 to 328 s each on 16 vCPUs (AMD EPYC).", "r²SCAN optical spectrum in VASP, 4 runs (96 to 101 atoms): 1,048 to 2,046 s each on 16 vCPUs (AMD EPYC)."]}